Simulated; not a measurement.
{"fragment": "CH3CH2C", "formula": "C3H5", "face": "C54-TiSi₂(131)", "about": "Part of a network of reactions for the thermal atomic layer deposition of TiSi2 on itself. The slab was cut from the crystal at rev-vdW-DF2's lattice (a = 4.805, b = 8.267, c = 8.541 Å), and is 7.5 Å thick, with its lowest 50% of atoms held and Si and Ti outermost. In rev-vdW-DF2 its surface energy is 10% above that of the lowest face that was tried, (111), at chemical potentials midway between those of the film's equilibria with its two neighbouring solids. In rev-vdW-DF2's tests of this slab with Cl, CO and an adatom, a finer k-mesh than the energies' moved an energy of adsorption by up to 0.01 eV (0.8%), a wider cell (where the site was the same) by 0.008 eV (0.5%), and more held layers by 0.01 eV (0.7%), where the percentages are of those energies' mean size. By rev-vdW-DF2's static energies this ending would take up more Si even at the film's Si-poor limit, so a lone fragment here binds to a face that would probably be partly covered. The film is taken to be this form of the crystal, though it may grow in another, or be amorphous.", "method": "Plane-wave PAW DFT. rev-vdW-DF2 made the structures and vibrations, from starts that learned potentials proposed, and r²SCAN+rVV10, optB88-vdW and RPBE are single points on those structures. optB88-vdW is close kin to rev-vdW-DF2, so their agreement shows little, and RPBE has no dispersion, so it binds large fragments too weakly. A star marks what is adsorbed. Each fragment is alone in its cell on a clean face, where a film that grows is crowded and rough. Energies are electronic, with no zero-point energy unless they say so. The slab is Ti24Si48, with its lowest 36 atoms held, in a cell of 1.11 nm² by 25 Å, with a dipole correction. Its k-mesh is 2×2 shifted for structures and 3×3 shifted for energies, which are extrapolated from a Gaussian smearing of 0.2 eV. Each energy had a search for lower electronic states. rev-vdW-DF2's also tested for a magnet, and the other methods have spin only where it found one. Free molecules and solids were relaxed in rev-vdW-DF2 too, in cells and meshes of their own, and each method has one cutoff for them and the slab. Atoms count as bonded within 1.22 times the sum of their covalent radii plus 0.1 Å, and hollows of different stacking aren't told apart. Wavenumbers are with the slab held still, so by the reduced mass the stretch of a bond to one of its atoms is too low, by up to about half where that atom is much the lighter.", "search": "The learned potential PET-MAD relaxed 112 starts, which were made by docking it at random sites. It then tried 64 changes to the lowest. Another learned potential relaxed 144 more starts. DFT relaxed 5 of the proposed structures.", "known_errors": ["Against 9 binding energies of H, O and small molecules on Ru, Rh and Ir, derived from measurements, the mean absolute error was 0.33 eV (29% of the mean size) in rev-vdW-DF2, 0.49 (43%) in r²SCAN+rVV10, 0.33 (29%) in optB88-vdW and 0.29 (25%) in RPBE. In rev-vdW-DF2, all of them were too strong. RPBE's error is mostly that of NH₃ and two alkanes, which it binds too weakly or not at all. In rev-vdW-DF2, 7 differences between them of over 0.2 eV (0.61 on average) were 25% off, and 100% had the right sign. So rev-vdW-DF2 missed our pass mark (0.2 eV and 25%, with differences under 50% off and 85% right in sign). Trends between faces are barely tested. No measured case had a halogen, a precursor or a large ligand, or was on Mo or a compound.", "A random 75 early fragments were searched again, about three times as hard and from another seed. In rev-vdW-DF2 that found a state over 0.1 eV lower (3% of a mean formation energy) in 6 of them, by at most 0.8 eV. The larger ones among them had had about 50 to 65 starts on PET-MAD, where later ones have 112."], "first_starts_that_became_something_else_on_PET-MAD": {"CH3CHCH*": 2, "CH3CHC* + H*": 1}, "formation_energy_eV": {"reaction": "3 CH4(g) → CH3CH2C* + 3.5 H2(g)", "rev-vdW-DF2": 1.78, "r²SCAN+rVV10": 1.95, "optB88-vdW": 1.72, "RPBE": 2.93, "range": "1.21 eV, 58% of their mean size (0.23 eV without RPBE)", "signs": "agree"}, "in_rev-vdW-DF2": {"bonded": "C to 2 Si and 2 Ti; C to 1 Ti", "bonds_to_the_slab_Å": {"C1–Si(s)": [1.84, 1.86], "C1–Ti(s)": [2.38, 2.54], "C5–Ti(s)": [2.61]}, "own_bonds_Å": {"C1–C2": 1.53, "C2–H3": 1.1, "C2–H4": 1.1, "C2–C5": 1.53, "C5–H6": 1.12, "C5–H7": 1.11, "C5–H8": 1.1}, "bader_charge_e": -1.81, "bader_charges_e": {"C1": -1.82, "C2": 0.07, "H3": 0.0, "H4": 0.01, "C5": -0.06, "H6": -0.03, "H7": -0.02, "H8": 0.04}, "work_function_eV": {"clean": 4.38, "with_it": 3.95}, "d_band_centre_of_the_bonded_atoms_when_clean_eV": 1.09, "largest_move_of_a_slab_atom_Å": 0.45, "wavenumbers_cm-1": "110 117 199 207 354 384 476 648 774 897 1007 1058 1059 1225 1270 1317 1417 1439 1478 2747 2850 2910 2950 2998", "poses_and_their_eV_above_it_on_the_structures_mesh": [["C to 2 Si and 2 Ti; C to 1 Ti", 0.0], ["C to 1 Si and 2 Ti; C to 1 Ti; H to 1 Ti", 0.06], ["C to 2 Si and 2 Ti; C to 1 Ti", 0.09], ["C to 2 Si and 2 Ti; C to 1 Ti; H to 1 Ti", 0.09], ["C to 1 Si and 2 Ti; C to 1 Ti", 0.14]], "structure_Å": "C1 0.00 0.00 0.63; C2 0.33 0.06 2.13; H3 -0.59 0.01 2.73; H4 0.83 1.01 2.38; C5 1.25 -1.11 2.48; H6 2.23 -1.02 1.94; H7 0.78 -2.09 2.25; H8 1.54 -1.15 3.54; Ti(s) -1.48 1.67 -0.59; Si(s) 1.16 0.73 -0.62; Si(s) -1.52 -0.85 0.03; Ti(s) 1.46 -1.75 -0.04"}, "run_times": ["a search for a fragment's poses with the learned potential PET-MAD (80 atoms): 616 s on 16 vCPUs (Intel Xeon).", "relaxations with a learned potential, and not DFT (80 atoms): 19 s on one shared H100.", "rev-vdW-DF2 relaxation of a slab, 6 runs (72 to 80 atoms): 31 to 256 s each on 16 vCPUs (AMD EPYC, Intel Xeon).", "rev-vdW-DF2 single point on a slab, with a search for lower electronic states, 4 runs (72 to 80 atoms): 14 to 344 s each on 16 vCPUs (AMD EPYC).", "r²SCAN+rVV10 single point on a slab, with a search for lower electronic states, 2 runs (72 to 80 atoms): 104 to 446 s each on 16 vCPUs (AMD EPYC, Intel Xeon).", "optB88-vdW single point on a slab, with a search for lower electronic states, 2 runs (72 to 80 atoms): 31 to 37 s each on 16 vCPUs (AMD EPYC).", "RPBE single point on a slab, with a search for lower electronic states, 2 runs (72 to 80 atoms): 40 to 88 s each on 16 vCPUs (Intel Xeon).", "rev-vdW-DF2 force constants of an adsorbate by finite differences in the DFT code, 2 runs (80 atoms): 441 to 519 s each on 16 vCPUs (Intel Xeon)."]}